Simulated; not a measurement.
{"formula": "Ba4PSe2Cl", "space_group": "P2/m", "property": "effective masses", "method": {"name": "r²SCAN+rVV10 without spin–orbit coupling or phonons, as the bare bands' conductivity masses, averaged over each edge's carriers at 300 K", "program": "The DFT code and BoltzTraP2 26.3.1", "known_error": "In our tests against HSE06 with spin–orbit coupling, r²SCAN's mean masses were 8% off for the electrons of 12 semiconductors and 13% off for the holes of nine, which were mostly too light."}, "notes": ["A carrier's mass is the harmonic mean over directions.", "The distance to the next band is the least at one k-point, among the states within 0.1 eV of the edge."], "caution": "The crystal's structure or ground state is in some doubt; see the notes after the results.", "structure": {"cell": {"a": 8.018, "b": 4.658, "c": 7.996, "beta": 109}, "sites": [["Ba", "2m", 0.2517, 0, 0.7644], ["Ba", "2n", 0.2425, 0.5, 0.2392], ["P", "1a", 0, 0, 0], ["Se", "1e", 0.5, 0.5, 0], ["Se", "1g", 0.5, 0, 0.5], ["Cl", "1f", 0, 0.5, 0.5]], "relaxed_in": "r²SCAN+rVV10", "starting_structure": "a calculated one from the Alexandria database"}, "values": {"electron_mass_mₑ": 0.44, "electron_masses_by_direction_mₑ": {"along b": 0.33, "along [101]": 0.33, "along [10−1]": 1.2}, "electron_density_of_states_mass_mₑ": 0.54, "effective_density_of_conduction_states_at_300_K_per_cm3": 1e+19, "conduction_bottom_at": "Γ", "distance_to_the_next_conduction_band_eV": 0.0, "hole_mass_mₑ": 0.76, "hole_masses_by_direction_mₑ": {"along b": 0.37, "along [101]": 0.97, "along [10−1]": 5.0}, "hole_density_of_states_mass_mₑ": 1.0, "effective_density_of_valence_states_at_300_K_per_cm3": 2.6e+19, "valence_top_at": "Γ", "distance_to_the_next_valence_band_eV": 0.1}, "ground_state": {"method": "r²SCAN+rVV10", "program": "dft", "energy_above_hull_meV_per_atom": 25, "magnetic_order": "none"}, "notes_on_the_results": {"notes": ["The remaining notes are on the crystal's structure and ground state.", "At its size, the gap in r²SCAN+rVV10 is typically 20 to 40% too narrow, by our tests, and can be under half the real one."]}, "run_times": {"this_property": ["r²SCAN+rVV10 single point with band energies, 6 runs (8 atoms, 80 k-points): from 9 s (bands at 63 k-points) to 25 s (bands at 320 k-points) on 16 vCPUs (Intel Xeon), summing to 96 s.", "BoltzTraP2, band interpolation and Boltzmann transport (8 atoms, 5 bands, 647 irreducible k-points): 33 s on 4 vCPUs (AMD EPYC).", "Together these used 28 vCPU-minutes."]}}